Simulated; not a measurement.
{"formula": "SrYScTe4", "space_group": "P2/m", "property": "relaxed structure and formation energy", "method": {"name": "r²SCAN+rVV10", "program": "dft", "known_error": "On compounds with a large volume per atom in our tests, it missed measured formation enthalpies by 0.06 eV per atom and volumes by 1.7% on average. Its competing phases and elements may have used any of our builds. Put on one zero, their energies agreed within 0.13 meV per atom in nine of ten, but about one magnetic run in fifty ended in another state."}, "notes": ["A learned potential took the relaxation's first steps, and DFT finished it. No distortion of lower symmetry was looked for, except any that an order of spins or orbitals brings, so the crystal may be unstable against one.", "The values with spin–orbit coupling rest on a further run, with no atom moved. All the others leave it out.", "The hull is built from a list of measured and predicted phases of these elements, in the same method. Most of those were relaxed by a learned potential and then loosely by DFT, which in a few left the potential's cell as it was.", "In our tests the cohesive energies of 22 transition metals missed by 0.4 eV per atom on average, and a compound carries its elements' errors in proportion.", "A label such as Te1 counts that element's sites, in the structure's order.", "Our list of phases has no other structure of this formula, so none was compared.", "Without spin–orbit coupling, a narrow gap in r²SCAN+rVV10 of a compound of Sb, Te, Hg or Tl can be too wide as well as too narrow.", "With spin–orbit coupling a gap in r²SCAN+rVV10 is usually too narrow, so it needn't be nearer the real one than the gap without."], "caution": "Some of these results are doubtful; see the notes after them.", "values": {"formation_energy_eV_per_atom": -1.668, "energy_above_hull_meV_per_atom": 36, "cohesive_energy_eV_per_atom": 4.6, "band_gap_eV": 0.62, "gap_is_direct": true, "least_direct_gap_eV": 0.62, "density_g_per_cm3": 5.08, "volume_Å3_per_atom": 34.21, "magnetic_order": "none", "formation_energy_with_spin_orbit_eV_per_atom": -1.659, "band_gap_with_spin_orbit_eV": 0.36, "least_direct_gap_with_spin_orbit_eV": 0.36, "dimensions_of_bonding": 3, "is_polar": false, "nearest_neighbours_Å": {"Sc–Te": 2.9, "Y–Te": 3.08, "Sr–Te": 3.26}, "neighbours": {"Sr": "6 Te (2 at 3.26 and 4 at 3.29 Å) [SrTe₆ octahedron, angles 83 to 97°]", "Y": "6 Te (4 at 3.08 and 2 at 3.09 Å) [YTe₆ octahedron]", "Sc": "6 Te (2 at 2.90 and 4 at 2.97 Å) [ScTe₆ octahedron, angles 86 to 94°]", "Te1": "1 Sc at 2.90 Å, 2 Y at 3.08 Å and 1 Sr at 3.26 Å", "Te2": "2 Sc at 2.97 Å, 1 Y at 3.09 Å and 2 Sr at 3.29 Å"}, "lowest_mixture_of_other_formulas": [{"formula": "SrSc2Te4", "space_group": "Pnma", "share_of_atoms": 0.5, "formation_energy_eV_per_atom": -1.62, "structure_is_from": "the Materials Project"}, {"formula": "SrY2Te4", "space_group": "Pnma", "share_of_atoms": 0.5, "formation_energy_eV_per_atom": -1.789, "structure_is_by_analogy": true}], "energy_above_that_mixture_meV_per_atom": 36}, "structure": {"cell": {"a": 7.324, "b": 4.351, "c": 7.895, "beta": 107.87}, "sites": [["Sr", "1a", 0, 0, 0], ["Y", "1f", 0, 0.5, 0.5], ["Sc", "1g", 0.5, 0, 0.5], ["Te", "2m", 0.2576, 0, 0.729], ["Te", "2n", 0.2764, 0.5, 0.2731]], "relaxed_in": "r²SCAN+rVV10", "before_relaxation": {"source": "a calculated one, made by putting other elements into a structure from the Materials Project or the Crystallography Open Database and relaxing it with the learned potential PET-OMat", "space_group": "P2/m", "cell": {"a": 7.348, "b": 4.384, "c": 8.013, "beta": 107.73}, "sites": [["Sr", "1a", 0, 0, 0], ["Y", "1f", 0, 0.5, 0.5], ["Sc", "1g", 0.5, 0, 0.5], ["Te", "2m", 0.2567, 0, 0.7263], ["Te", "2n", 0.2763, 0.5, 0.2751]]}}, "notes_on_the_results": {"notes": ["With a gap as narrow as this crystal's, r²SCAN+rVV10 can put the wrong valley lowest, as it does in Ge.", "Through its 6 Te, Sr shares edges with 2 Sr, 4 Y and 2 Sc, and corners with 6 Sc. Through its 6 Te, Y shares edges with 4 Sr, 2 Y and 4 Sc. Through its 6 Te, Sc shares edges with 2 Sr, 4 Y and 2 Sc, and corners with 6 Sr.", "The formation energy is relative to fcc Sr (ferromagnetic in r²SCAN+rVV10, unlike the real metal; the moments lower that metal by about 8 meV per Sr atom), hcp Y (ferromagnetic in r²SCAN+rVV10, unlike the real metal; the moments lower that metal by about 40 meV per Y atom), hcp Sc (ferromagnetic in r²SCAN+rVV10, unlike the real metal; the moments lower that metal by about 40 meV per Sc atom) and trigonal Te.", "No moments survive from a start with parallel spins.", "The band gap is direct, at Γ."]}, "run_times": {"relaxation_and_ground_state": ["The learned potential PET-MAD, first guess at the structure, which DFT may not use (7 atoms): 13 s on 4 vCPUs (Intel Xeon).", "r²SCAN+rVV10 single point, 4 runs (7 atoms): from 8 s (54 k-points) to 31 s (168 k-points) on 4 vCPUs (Intel Xeon), summing to 69 s.", "r²SCAN+rVV10 relaxation (7 atoms, 80 k-points, 5 steps): 23 s on 4 vCPUs (Intel Xeon Platinum 8259CL).", "r²SCAN+rVV10 single point with band energies, 2 runs (7 atoms, 100 k-points): 7 s (bands at 15 k-points) and 21 s (bands at 144 k-points) on 4 vCPUs (AMD EPYC).", "r²SCAN+rVV10+SOC single point with band energies (7 atoms, 54 k-points, bands at 11 k-points): 11 s on 16 vCPUs (AMD EPYC).", "r²SCAN+rVV10+SOC single point with band energies (7 atoms, 54 k-points, with a search for the band edges over many further k-points): 46 s on 4 vCPUs (Intel Xeon Platinum 8259CL).", "Together these used 15 vCPU-minutes."]}}